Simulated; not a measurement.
{"formula": "NaAgCaBr4", "space_group": "Imma", "property": "band gap", "method": {"name": "HSE06, without phonons or spin–orbit coupling, but for the values that name the coupling", "program": "dft"}, "structure": {"cell": {"a": 8.24, "b": 8.597, "c": 11.802}, "sites": [["Na", "4c", 0.25, 0.25, 0.25], ["Ag", "4e", 0, 0.25, 0.6448], ["Ca", "4a", 0, 0, 0], ["Br", "8h", 0, 0.0156, 0.2418], ["Br", "8i", 0.2385, 0.25, 0]], "relaxed_in": "r²SCAN+rVV10", "starting_structure": "a calculated one from the Alexandria database"}, "values": {"band_gap_eV": 4.32, "gap_type": "direct", "valence_top_at": "Γ", "conduction_bottom_at": "Γ", "least_direct_gap_eV": 4.32, "band_gap_with_spin_orbit_eV": 4.25}, "ground_state": {"method": "r²SCAN+rVV10", "program": "dft", "energy_above_hull_meV_per_atom": 26, "band_gap_eV": 3.47, "magnetic_order": "none"}, "notes_on_the_results": {"notes": ["The gap with spin–orbit coupling is HSE06's, less the 0.07 eV that the coupling takes from the gap in r²SCAN on this structure."], "on_the_method": {"known_error": "In our tests on ten ionic halides to which it gave 4 to 6 eV, HSE06 was 1.1 to 2.6 eV narrower than the measured band gap."}}, "run_times": {"this_property": ["HSE06 single point with band energies (14 atoms, 16 k-points, bands at 3 k-points): 18 s on 16 vCPUs (Intel Xeon).", "r²SCAN single point, 2 runs (14 atoms): 10 s (3×3×3 k-mesh) and 25 s (5×5×5 k-mesh) on 4 vCPUs (Intel Xeon).", "r²SCAN single point with band energies (14 atoms, 3×3×3 k-mesh, bands at 55 k-points): 5 s on 16 vCPUs (AMD EPYC).", "r²SCAN single point with band energies (14 atoms, 3×3×3 k-mesh, bands at 4 k-points): 14 s on 4 vCPUs (Intel Xeon).", "r²SCAN+SOC single point with band energies (14 atoms, 3×3×3 k-mesh, with a search for the band edges over many further k-points): 14 s on 16 vCPUs (Intel Xeon).", "Together these used 13 vCPU-minutes.", "Of these, the runs added for a study of the band edges with spin–orbit coupling (methods run: r²SCAN, r²SCAN+SOC) used 8.3 vCPU-minutes.", "A calculation may also rest on runs that weren't added for it."]}}